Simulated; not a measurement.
{"formula": "Bi2FeTiO6", "space_group": "C2/c", "property": "relaxed structure and formation energy", "method": {"name": "r²SCAN+U (U = 2.5 eV on Fe and 1.4 eV on Ti)", "program": "dft", "known_error": "On oxides and halides with a U in our tests, it missed measured formation enthalpies by 0.03 eV per atom and volumes by 1% on average. Its competing phases and elements may have used any of our builds. Put on one zero, their energies agreed within 0.13 meV per atom in nine of ten, but about one magnetic run in fifty ended in another state."}, "notes": ["A learned potential took the relaxation's first steps, and DFT finished it. No distortion of lower symmetry was looked for, except any that an order of spins or orbitals brings, so the crystal may be unstable against one.", "The values with spin–orbit coupling rest on a further run, with no atom moved and the spins started along c. All the others leave it out. In our tests on four compounds of Pb, formation energies lay 0.12 eV per atom below measured enthalpies on average without the coupling, and 0.03 below with it.", "The hull is built from a list of measured and predicted phases of these elements, in the same method. Most of those were relaxed by a learned potential and then loosely by DFT, which in a few left the potential's cell as it was.", "The energies of the metals with a U, and of O₂, F₂ and Cl₂, each have a shift that is fitted to measured formation enthalpies.", "A label such as O1 counts that element's sites, in the structure's order.", "The formation energy is relative to rhombohedral Bi, Fe's fitted energy, Ti's fitted energy and O₂'s fitted energy.", "In our tests on oxides, the gap in r²SCAN with a U missed measured ones by 0.5 eV on average, and was about as often too wide as too narrow.", "With spin–orbit coupling a gap in r²SCAN+U is usually too narrow, so it needn't be nearer the real one than the gap without.", "r²SCAN+U can choose the wrong magnetic order, or give one to a crystal that really has none."], "caution": "Some of these results are doubtful; see the notes after them.", "values": {"formation_energy_eV_per_atom": -1.965, "energy_above_hull_meV_per_atom": 45, "band_gap_eV": 1.64, "gap_is_direct": false, "least_direct_gap_eV": 1.67, "density_g_per_cm3": 8.11, "volume_Å3_per_atom": 12.65, "magnetic_order": "antiferromagnetic", "kind_of_order_is_decided_in_this_method": true, "net_moment_μB_per_formula_unit": 0.0, "formation_energy_with_spin_orbit_eV_per_atom": -1.874, "band_gap_with_spin_orbit_eV": 1.39, "dimensions_of_bonding": 3, "is_polar": false, "nearest_neighbours_Å": {"Ti–O": 1.95, "Fe–O": 2.08, "Bi–O": 2.2}, "neighbours": {"Bi": "6 O at 2.20 to 2.78 Å [2 more O at 3.09 to 3.12 Å]", "Fe": "6 O (2 at 2.08, 2 at 2.15 and 2 at 2.25 Å) [FeO₆ octahedron, angles 79 to 113°]", "Ti": "6 O (2 at 1.95 and 4 at 1.99 Å) [TiO₆ octahedron, angles 84 to 96°]", "O1": "1 Ti at 1.99 Å, 1 Fe at 2.08 Å and 2 Bi at 2.28 and 2.48 Å", "O2": "1 Ti at 1.95 Å, 2 Bi at 2.22 and 2.69 Å and 1 Fe at 2.25 Å", "O3": "1 Ti at 1.99 Å, 1 Fe at 2.15 Å and 2 Bi at 2.20 and 2.78 Å"}, "shortest_distances_of_other_pairs_Å": {"Bi–Ti": 3.18, "Bi–Fe": 3.24, "Bi–Bi": 3.78, "Fe–Ti": 3.87}, "lowest_mixture_of_other_formulas": [{"formula": "Bi4Ti3O12", "space_group": "Aea2", "share_of_atoms": 0.614, "formation_energy_eV_per_atom": -2.321, "structure_is_from": "the Materials Project"}, {"formula": "Fe2O3", "space_group": "R-3c", "share_of_atoms": 0.25, "formation_energy_eV_per_atom": -1.703, "structure_is_from": "the Materials Project"}, {"formula": "Bi12TiO20", "space_group": "I23", "share_of_atoms": 0.103, "formation_energy_eV_per_atom": -1.561, "structure_is_from": "the Materials Project"}, {"formula": "Bi", "share_of_atoms": 0.033}], "energy_above_that_mixture_meV_per_atom": 45}, "structure": {"cell": {"a": 9.652, "b": 5.585, "c": 9.757, "beta": 105.85}, "sites": [["Bi", "8f", 0.1341, 0.2091, 0.6262], ["Fe", "4e", 0, 0.2471, 0.25], ["Ti", "4c", 0.25, 0.25, 0], ["O", "8f", 0.0844, 0.1857, 0.079], ["O", "8f", 0.1598, 0.0449, 0.8384], ["O", "8f", 0.1653, 0.4595, 0.3904]], "relaxed_in": "r²SCAN+U (U = 2.5 eV on Fe and 1.4 eV on Ti)", "before_relaxation": {"source": "a calculated one from the Open Quantum Materials Database", "space_group": "C2/c", "cell": {"a": 9.582, "b": 5.503, "c": 9.746, "beta": 106.61}, "sites": [["Bi", "8f", 0.133, 0.2259, 0.6239], ["Fe", "4e", 0, 0.2409, 0.25], ["Ti", "4c", 0.25, 0.25, 0], ["O", "8f", 0.0824, 0.1913, 0.0765], ["O", "8f", 0.1602, 0.0405, 0.8365], ["O", "8f", 0.1623, 0.4567, 0.3896]]}}, "notes_on_the_results": {"notes": ["Through its 6 O, Bi shares edges with 2 Bi, 3 Fe and 2 Ti, and corners with 2 Bi (Bi–O–Bi 107°) and 2 Ti. Through its 6 O, Fe shares edges with 6 Bi, and corners with 6 Ti. Through its 6 O, Ti shares edges with 4 Bi, and corners with 4 Bi and 6 Fe.", "Another structure of this formula, one from the Materials Project in space group P1, lies 5 meV per atom below the crystal. That structure has a formation energy of −1.971 eV per atom and 12.9 Å³ per atom, and is listed with 10 atoms in its primitive cell. On its own mesh of k-points, that structure's gap is 1.9 eV in r²SCAN+U (a full calculation may find another magnetic order, and a gap that differs by about 1 eV).", "Occupations of the d shells' natural orbitals, out of 1 for each spin, with U = 2.5 eV on Fe and 1.4 eV on Ti: Fe, majority 1.00 × 2, 0.99 × 3 and minority 0.97, 0.13, 0.08, 0.04 × 2; Ti, 0.30, 0.29, 0.17 × 2, 0.14 in both spins.", "The electrons with a U may settle in several states, and this is the lowest that a search found in this cell.", "The band gap is indirect, from a point near k = (0, 0.4, 0) to the zone-boundary point k = (0.5, 0.5, −0.5). The least direct gap lies at the zone-boundary point k = (0.5, 0.5, −0.5). Here k is in the reciprocal axes of the conventional cell."]}, "run_times": {"relaxation_and_ground_state": ["The learned potential PET-OMat, first guess at the structure, which DFT may not use (20 atoms): 8 s on 4 vCPUs (Intel Xeon).", "r²SCAN+U single point, 8 runs (20 atoms): from 13 s (32 k-points, light settings) to 53 s (32 k-points, spin-polarised, light settings) on 4 vCPUs (Intel Xeon), summing to 3.7 min.", "r²SCAN+U single point, 10 runs (spin-polarised): from 16 s (40 atoms, 16 k-points, light settings) to 42 s (20 atoms, 192 k-points) on 16 vCPUs, summing to 5.1 min.", "r²SCAN+U search for the lowest filling of the orbitals, 2 runs (20 atoms, 15 k-points, spin-polarised, light settings): 32 s to 6.0 min each on 4 vCPUs (Intel Xeon).", "r²SCAN+U relaxation (20 atoms, 32 k-points, spin-polarised, 8 steps): 12 s on 16 vCPUs (AMD EPYC).", "r²SCAN+U single point with band energies, 3 runs (20 atoms, 192 k-points, spin-polarised): from 49 s (bands at 30 k-points) to 82 s (bands at 37 k-points) on 16 vCPUs (Intel Xeon), summing to 3.5 min.", "r²SCAN+U single point with band energies (20 atoms, 24 k-points, bands at 12 k-points, spin-polarised): 43 s on 4 vCPUs (Intel Xeon).", "r²SCAN+U+SOC single point with band energies, 2 runs (20 atoms, 24 k-points): 34 s (bands at 12 k-points) and 67 s (with a search for the band edges over many further k-points) on 16 vCPUs (Intel Xeon).", "Together these used 3.6 vCPU-hours."]}}